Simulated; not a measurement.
{"formula": "C11H12AgBrN2", "space_group": "P-1", "property": "spin–orbit splittings at the band edges", "method": {"name": "r²SCAN with spin–orbit coupling", "program": "dft", "known_error": "In our tests on 11 semiconductors with no atom heavier than tellurium, r²SCAN's split-off energies were typically 5% under the measured ones (in Carrier and Wei, arXiv:cond-mat/0403409), while its gaps are usually too narrow, and its spin splittings have had only one test against measurement (Sakano et al., arXiv:1205.3005)."}, "notes": ["The bands, and so the gap, were made self-consistent with spin–orbit coupling, with no atom moved.", "The crystal has an inversion, which with time reversal keeps every level twofold, so no band's spins are split.", "Coordinates of k are in the reciprocal axes of the conventional cell.", "The remaining notes are on the crystal's structure and ground state.", "r²SCAN+rVV10 puts Cu's and Ag's filled d levels too high, so such a compound's gap is typically 0.6 to 1.1 eV too narrow, and can close."], "values": {"r²SCAN_gap_without_the_coupling_eV": 3.02, "r²SCAN_gap_with_the_coupling_eV": 3.0, "valence_top_at": "zone-boundary point k = (0, 0.5, 0)", "conduction_bottom_at": "near k = (0.46, 0.67, 0.33)", "valence_spin_splitting_meV": 0, "valence_spin_splitting_coefficient_α_eV_Å": 0, "conduction_spin_splitting_meV": 0, "conduction_spin_splitting_coefficient_α_eV_Å": 0}, "structure": {"cell": {"a": 6.232, "b": 8.533, "c": 11.716, "alpha": 68.21, "beta": 85.33, "gamma": 69.84}, "sites": [["Ag", "1a", 0, 0, 0], ["Ag", "1d", 0.5, 0, 0], ["C", "2i", 0.0364, 0.2814, 0.5315], ["C", "2i", 0.099, 0.7971, 0.6565], ["C", "2i", 0.1306, 0.1354, 0.3839], ["C", "2i", 0.1313, 0.7513, 0.9816], ["C", "2i", 0.1458, 0.5728, 0.2034], ["C", "2i", 0.1732, 0.843, 0.7555], ["C", "2i", 0.1927, 0.6507, 0.5085], ["C", "2i", 0.1976, 0.1744, 0.4778], ["C", "2i", 0.26, 0.6904, 0.6017], ["C", "2i", 0.2623, 0.4511, 0.0342], ["C", "2i", 0.2656, 0.5254, 0.9099], ["N", "2i", 0.181, 0.5909, 0.0757], ["N", "2i", 0.1838, 0.7086, 0.8797], ["H", "2i", -0.0353, 0.6354, 0.2149], ["H", "2i", 0.0539, 0.97, 0.7578], ["H", "2i", 0.091, 0.31, 0.6048], ["H", "2i", 0.1996, 0.431, 0.2608], ["H", "2i", 0.2554, 0.0496, 0.343], ["H", "2i", 0.2452, 0.6387, 0.2296], ["H", "2i", 0.3077, 0.3124, 0.0951], ["H", "2i", 0.3178, 0.4628, 0.8426], ["H", "2i", 0.3189, 0.5683, 0.4661], ["H", "2i", 0.342, 0.8574, 0.7383], ["H", "2i", 0.3758, 0.1211, 0.5104], ["H", "2i", 0.4396, 0.6399, 0.6313], ["Br", "2i", 0.4877, 0.1572, 0.7745]], "relaxed_in": "r²SCAN+rVV10", "starting_structure": "a measured one from the Crystallography Open Database"}, "ground_state": {"method": "r²SCAN+rVV10", "program": "dft", "energy_above_hull_meV_per_atom": 204, "magnetic_order": "none"}, "notes_on_the_results": {"notes": ["Without the coupling, neither edge is a threefold level that lies clear of the other bands, so no split-off energy is given.", "The remaining notes are on the crystal's structure and ground state.", "Its volume ends 6% smaller than in the measured structure from which it began. The calculation leaves out thermal and zero-point expansion."]}, "run_times": {"this_property": ["r²SCAN single point, 2 runs (54 atoms): 9 s (24 k-points) and 30 s (90 k-points) on 16 vCPUs (Intel Xeon).", "r²SCAN single point with band energies, 2 runs (54 atoms, 24 k-points): 11 s (bands at 52 k-points) and 28 s (bands at 111 k-points) on 16 vCPUs.", "r²SCAN+SOC single point with band energies (54 atoms, 24 k-points, with a search for the band edges over many further k-points): 24 s on 16 vCPUs (Intel Xeon).", "Together these used 27 vCPU-minutes."]}}